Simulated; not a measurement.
{"material": "P6/mmm AlB₂(0001) on I4/mmm Pt₂Si(101)", "family": "joints between two conductors", "design": {"substrate": "Pt2Si", "film": "AlB2", "fit": 1}, "method": "One abrupt interface between two stoichiometric slabs in vacuum, at 0 K, with the film strained to the substrate. Indices are on the axes of each space group's standard setting. Each crystal was relaxed beforehand in r²SCAN+rVV10 in VASP. The learned potential PET-MAD ranked its faces and endings, and with D3 chose the arrangement, and but for magnetic metals and some other magnets set the film's thinning and inner displacements and each slab's far face, which DFT holds as they are. r²SCAN+rVV10 in our DFT code (PAW, 480 eV, dipole correction) relaxed up to 6 Å on each side of the interface, and the same atoms of each slab alone, for up to three pairs of endings. The values are those of the pair with the highest work of separation less the cost of its two cuts, which is the potential's less what the bare slabs gain in DFT.", "check_against_measurements": {"summary": "The works were compared with published values for 30 pairs. The 6 pairs of solid elements, whose values rest on estimated surface energies, were 0.27 J/m² off (root mean square), but the 24 of a metal on a carbide, nitride or boride, mostly measured as liquid drops and then raised by 28% (the median by which the solid metals' calculated surface energies exceed their liquids' measured surface tensions), were 1.3 J/m² too high on average, and their differences hardly beat predicting none (1.15 against 1.26 J/m²). The work functions of 41 faces, nearly all of elements, were 0.31 eV off, and 0.11 eV too low on average. Works between other compounds, and the distance, are unchecked. About a fifth of the library was added after this comparison: most of its magnets, ordered alloys and semimetals, every crystal of over 24 atoms, and those with Pr, Nd or a noble gas.", "properties": {"work of separation": {"bar": "missed, with an error in a change of 1.18 J/m², against a bar of 0.45 and 1.44 for predicting no change", "least_change_taken_as_resolved": "1.45 J/m²"}, "contact potential": {"bar": "missed, with an error in a change of 0.41 eV, against a bar of 0.30 and 0.82 for predicting no change", "least_change_taken_as_resolved": "0.45 eV"}}}, "warnings": ["Nothing tests how far the two crystals would react in time, or whether this interface could be grown. Other faces, endings or oxygen contents can give very different values."], "substrate": {"formula": "Pt2Si", "space_group": "I4/mmm", "lattice_lengths_A": [3.938, 3.938, 5.954], "face": "(101)", "cells_in_the_ending": 1, "outer_planes_before_relaxing": "Pt, Si at 0.8 Å, Pt at 1.6 Å", "on_the_relaxed_bare_face": "each element's outermost atom lies at a depth of 0.0 Å for Pt and 0.5 Å for Si", "bare_work_function_eV": 5.04}, "film": {"formula": "AlB2", "space_group": "P6/mmm", "lattice_lengths_A": [2.988, 2.988, 3.265], "face": "(0001)", "cells_in_the_ending": 1, "outer_planes_before_relaxing": "Al, B₂ at 1.6 Å", "on_the_relaxed_bare_face": "each element's outermost atom lies at a depth of 0.0 Å for Al and 1.8 Å for B", "note": "The lattice lengths are the unstrained crystal's, and the bare levels the strained film's.", "bare_work_function_eV": 4.63}, "fit": "7 cells of AlB₂(0001) on 4 of Pt₂Si(101), with [1-540] along [010], in 56.2 Å² and 132 atoms; the film is strained by +4.3% and −0.4% in the plane and +0.1% along its normal", "values": {"work_of_separation_J_per_m2": 3.27, "shortest_distance_across_A": 2.32, "contact_potential_eV": -0.41}, "standard_errors": {}, "definitions": {"work_of_separation_J_per_m2": "The energy to part the interface into two relaxed slabs, with the film still strained.", "shortest_distance_across_A": "The shortest distance between an atom of the substrate and one of the film.", "contact_potential_eV": "The film's work function less the substrate's, on the bare faces that join."}, "search": ["the learned potential PET-MAD, with D3's dispersion, relaxed 32 placings of 2 pairs of endings, and has a work of separation of 3.82 J/m² for this one", "Pt₂Si ends, before relaxing and in one cell of its face, in Pt, Si at 0.8 Å, Pt at 1.6 Å", "AlB₂ ends, before relaxing and in one cell of its face, in Al, B₂ at 1.6 Å"], "other_endings": [], "bonding": "shortest distance across 2.32 Å (Al–Pt, the film's atom first); contacts within 1.17 times their covalent radii and 0.7 Å of both atoms' shortest: Al–Pt 24.9 per nm² at 2.32–2.90 Å", "structure": {"cell_A": [[7.876, 0.0, 0.0], [3.938, 7.139, 0.0], [0.0, 0.0, 38.4]], "symbols": "Pt Si Pt Pt Si Pt Pt Si Pt Pt Si Pt Pt Si Pt Pt Si Pt Pt Si Pt Pt Si Pt Pt Si Pt Pt Si Pt Pt Si Pt Pt Si Pt Pt Si Pt Pt Si Pt Pt Si Pt Pt Si Pt B B Al B B Al B B Al B B Al B B Al B B Al B B Al B B Al B B Al B B Al B B Al B B Al B B Al B B Al B B Al B B Al B B Al B B Al B B Al B B Al B B Al B B Al B B Al B B Al B B Al B B Al B B Al B B Al", "substrate_atoms": 48, "positions_from_the_learned_potential_A": [[1.97, 1.59, 6.96], [3.94, 0.38, 7.44], [3.94, 2.79, 8.4], [3.94, 0.42, 9.98], [3.94, 2.77, 10.81], [1.97, 1.55, 11.62], [3.94, 2.64, 13.26], [1.97, 1.42, 14.05], [3.94, 0.19, 14.87], [1.93, 1.34, 16.46], [7.87, 0.1, 17.32], [3.9, 2.52, 18.0], [3.94, 5.16, 6.96], [5.91, 3.95, 7.44], [5.91, 6.36, 8.4], [5.91, 3.99, 9.98], [5.91, 6.34, 10.81], [3.94, 5.12, 11.62], [5.91, 6.21, 13.26], [3.94, 4.98, 14.08], [5.91, 3.76, 14.92], [3.95, 4.95, 16.55], [9.81, 3.77, 17.39], [5.97, 6.12, 18.2], [5.9, 1.59, 6.96], [7.87, 0.38, 7.44], [7.87, 2.79, 8.4], [7.88, 0.42, 9.98], [7.88, 2.77, 10.81], [5.91, 1.55, 11.62], [7.88, 2.64, 13.26], [5.91, 1.42, 14.06], [7.87, 0.17, 14.87], [5.94, 1.35, 16.5], [3.98, 0.18, 17.3], [7.89, 2.41, 18.24], [7.87, 5.16, 6.96], [9.84, 3.95, 7.44], [9.84, 6.36, 8.4], [9.84, 3.99, 9.98], [9.84, 6.34, 10.81], [7.88, 5.12, 11.62], [9.84, 6.21, 13.26], [7.88, 4.98, 14.08], [9.84, 3.77, 14.91], [7.88, 4.92, 16.55], [5.92, 3.72, 17.42], [9.82, 6.14, 18.28], [6.61, 5.25, 31.43], [6.05, 6.96, 31.44], [7.74, 6.61, 29.94], [6.61, 5.24, 28.19], [6.05, 6.94, 28.19], [7.73, 6.6, 26.59], [6.6, 5.24, 24.96], [6.05, 6.94, 24.96], [7.73, 6.61, 23.34], [6.62, 5.26, 21.76], [6.04, 6.94, 21.77], [7.85, 6.5, 20.05], [6.05, 2.19, 31.43], [5.48, 3.9, 31.44], [7.17, 3.55, 29.94], [6.05, 2.18, 28.19], [5.49, 3.88, 28.19], [7.17, 3.54, 26.59], [6.04, 2.18, 24.96], [5.48, 3.88, 24.96], [7.17, 3.54, 23.36], [6.06, 2.16, 21.71], [5.51, 3.89, 21.68], [7.26, 3.5, 20.26], [3.8, 4.23, 31.43], [11.11, 5.94, 31.44], [4.92, 5.59, 29.94], [3.8, 4.22, 28.19], [11.12, 5.92, 28.19], [4.92, 5.58, 26.59], [3.79, 4.22, 24.96], [11.11, 5.92, 24.96], [4.92, 5.6, 23.36], [3.8, 4.23, 21.68], [11.11, 5.93, 21.77], [4.95, 5.65, 20.27], [3.24, 1.17, 31.43], [2.67, 2.88, 31.44], [4.36, 2.53, 29.94], [3.24, 1.16, 28.19], [2.68, 2.86, 28.19], [4.36, 2.52, 26.59], [3.23, 1.16, 24.96], [2.67, 2.86, 24.96], [4.35, 2.52, 23.32], [3.2, 1.13, 21.54], [2.67, 2.86, 21.68], [4.4, 2.54, 20.25], [8.86, 3.21, 31.43], [8.3, 4.92, 31.44], [9.99, 4.57, 29.94], [8.86, 3.2, 28.19], [8.3, 4.9, 28.19], [9.98, 4.56, 26.59], [8.85, 3.2, 24.96], [8.3, 4.9, 24.96], [9.98, 4.56, 23.36], [8.87, 3.22, 21.79], [8.31, 4.92, 21.7], [9.99, 4.6, 20.19], [0.43, 0.15, 31.43], [7.73, 1.86, 31.44], [1.55, 1.51, 29.94], [0.42, 0.14, 28.19], [7.74, 1.84, 28.19], [1.54, 1.5, 26.59], [0.41, 0.14, 24.96], [7.73, 1.84, 24.96], [1.55, 1.5, 23.3], [0.41, 0.16, 21.69], [7.75, 1.85, 21.8], [2.02, 1.35, 19.34], [9.43, 6.27, 31.43], [4.92, 0.84, 31.44], [6.61, 0.49, 29.94], [9.42, 6.26, 28.19], [4.93, 0.82, 28.19], [6.61, 0.48, 26.59], [9.42, 6.26, 24.96], [4.92, 0.82, 24.96], [6.6, 0.49, 23.34], [9.43, 6.26, 21.81], [4.93, 0.79, 21.64], [6.79, 0.64, 20.01]], "relaxed_positions_A": [[1.97, 1.59, 6.96], [3.94, 0.38, 7.44], [3.94, 2.79, 8.4], [3.94, 0.42, 9.98], [3.94, 2.77, 10.81], [1.97, 1.55, 11.62], [3.94, 2.64, 13.26], [1.96, 1.39, 14.11], [3.94, 0.14, 14.89], [1.92, 1.06, 16.57], [7.86, -0.13, 17.33], [3.88, 2.19, 18.15], [3.94, 5.16, 6.96], [5.91, 3.95, 7.44], [5.91, 6.36, 8.4], [5.91, 3.99, 9.98], [5.91, 6.34, 10.81], [3.94, 5.12, 11.62], [5.91, 6.21, 13.26], [3.95, 4.95, 14.1], [5.92, 3.7, 14.91], [3.95, 4.73, 16.59], [9.87, 3.44, 17.24], [5.99, 5.7, 18.45], [5.9, 1.59, 6.96], [7.87, 0.38, 7.44], [7.87, 2.79, 8.4], [7.88, 0.42, 9.98], [7.88, 2.77, 10.81], [5.91, 1.55, 11.62], [7.88, 2.64, 13.26], [5.91, 1.39, 14.1], [7.87, 0.11, 14.88], [5.94, 1.12, 16.57], [3.97, -0.11, 17.3], [7.88, 2.2, 18.42], [7.87, 5.16, 6.96], [9.84, 3.95, 7.44], [9.84, 6.36, 8.4], [9.84, 3.99, 9.98], [9.84, 6.34, 10.81], [7.88, 5.12, 11.62], [9.84, 6.21, 13.26], [7.87, 4.96, 14.12], [9.85, 3.73, 14.86], [7.89, 4.69, 16.61], [5.89, 3.43, 17.33], [9.89, 5.77, 18.46], [6.3, 5.05, 31.6], [5.73, 6.76, 31.6], [7.42, 6.41, 30.1], [6.29, 5.04, 28.35], [5.74, 6.74, 28.35], [7.41, 6.4, 26.75], [6.29, 5.04, 25.12], [5.73, 6.74, 25.12], [7.39, 6.39, 23.43], [6.28, 5.04, 21.93], [5.72, 6.71, 21.86], [7.97, 6.23, 20.03], [5.74, 1.99, 31.6], [5.17, 3.7, 31.6], [6.86, 3.35, 30.1], [5.73, 1.98, 28.35], [5.18, 3.68, 28.35], [6.85, 3.34, 26.75], [5.72, 1.98, 25.12], [5.17, 3.68, 25.12], [6.85, 3.34, 23.44], [5.74, 1.96, 21.87], [5.17, 3.67, 21.85], [6.56, 3.74, 20.0], [3.48, 4.03, 31.6], [10.79, 5.74, 31.6], [4.61, 5.39, 30.1], [3.48, 4.02, 28.35], [10.8, 5.72, 28.35], [4.6, 5.38, 26.75], [3.47, 4.02, 25.12], [10.79, 5.72, 25.12], [4.6, 5.39, 23.44], [3.46, 4.03, 21.83], [10.77, 5.71, 21.95], [4.02, 5.4, 19.99], [2.92, 0.97, 31.6], [2.35, 2.68, 31.6], [4.04, 2.33, 30.1], [2.92, 0.96, 28.35], [2.36, 2.66, 28.35], [4.04, 2.32, 26.75], [2.91, 0.96, 25.12], [2.35, 2.66, 25.12], [4.03, 2.31, 23.47], [2.89, 0.92, 21.8], [2.32, 2.65, 21.85], [4.05, 2.3, 20.45], [8.55, 3.01, 31.6], [7.98, 4.72, 31.6], [9.67, 4.37, 30.1], [8.54, 3.0, 28.35], [7.99, 4.7, 28.35], [9.66, 4.36, 26.75], [8.54, 3.0, 25.12], [7.98, 4.7, 25.12], [9.65, 4.34, 23.43], [8.52, 2.98, 21.92], [7.98, 4.68, 21.79], [9.4, 3.69, 19.92], [0.11, -0.05, 31.6], [7.42, 1.66, 31.6], [1.23, 1.31, 30.1], [0.11, -0.06, 28.35], [7.43, 1.64, 28.35], [1.23, 1.3, 26.75], [0.1, -0.06, 25.12], [7.42, 1.64, 25.12], [1.22, 1.26, 23.39], [0.08, -0.07, 21.78], [7.41, 1.62, 21.93], [1.79, 0.8, 19.61], [9.11, 6.07, 31.6], [4.61, 0.64, 31.6], [6.3, 0.29, 30.1], [9.11, 6.06, 28.35], [4.61, 0.62, 28.35], [6.29, 0.28, 26.75], [9.1, 6.06, 25.12], [4.6, 0.62, 25.12], [6.3, 0.27, 23.44], [9.1, 6.04, 21.97], [4.61, 0.57, 21.84], [6.57, 0.71, 19.98]], "largest_force_eV_per_A": 0.072}, "run_times": ["structure search with the learned potential PET-MAD and D3 (132 atoms): 329 s on 16 vCPUs (AMD EPYC).", "r²SCAN+rVV10 relaxation of a slab in our DFT code, 3 runs (48 to 132 atoms): 44 to 419 s each on 16 vCPUs (AMD EPYC, Intel Xeon).", "r²SCAN+rVV10 single point of a slab in our DFT code, 3 runs (48 to 132 atoms): 82 to 257 s each on 16 vCPUs (AMD EPYC)."]}